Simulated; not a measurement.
{"series": "BH3* → BH2* + H* on Mo(110)", "what_changes": "the layer that covers the face", "about": "These values are gathered from the members' own records, and the series may have further members that aren't given here. A pair of members is compared in the methods that have both. The methods disagree on it if two put it in opposite orders, each by more than any stated margin, and it's otherwise too close to tell if one is within that margin. Signs are counted likewise. A percentage is null where the mean size is within the margin. Agreement between methods doesn't show that they're right.", "quantities": [{"quantity": "the top above the free molecule, in eV", "methods_and_checks": ["Plane-wave PAW DFT. rev-vdW-DF2 made the structures and vibrations, from starts that learned potentials proposed, and r²SCAN+rVV10, optB88-vdW and RPBE are single points on those structures. optB88-vdW is close kin to rev-vdW-DF2, so their agreement shows little. RPBE has no dispersion, so it binds large fragments too weakly, to the slab and to each other. A star marks what is adsorbed. Energies are electronic, with no zero-point energy unless they say so. PET-MAD ran with D3 dispersion. A covered cell keeps its whole layer, and no barrier to getting through that is counted. Against 15 barriers of small molecules on Ru, Rh, Ir and NiAl, derived from measurements (three are those of functionals that match molecular beams, one of them RPBE), the mean absolute error was 0.41 eV (46% of the mean size) in rev-vdW-DF2, 0.50 (55%) in r²SCAN+rVV10, 0.35 (39%) in optB88-vdW and 0.16 (18%) in RPBE. On average rev-vdW-DF2 put the 7 from the gas 0.56 eV (77%) too low, the 5 splittings on the surface 0.29 eV (31%) too low and the 3 recombinations 0.28 eV (22%) too high. In rev-vdW-DF2, 29 differences between them of over 0.2 eV (0.87 on average) were 58% off, and 86% had the right sign. So rev-vdW-DF2 missed our pass mark (0.2 eV and 25%, with differences under 50% off and 85% right in sign). RPBE met it. Trends between faces are barely tested. No measured case had a halogen, a precursor or a large ligand, or was on Mo or a silicide. That check is of clean faces. Among spectators only two values were checked, water's binding among O on Ru and CO's barrier to burning among O on Rh (with 0.44 of a layer, against the measured 0.5), and the mean absolute error was 0.18 eV (20% of the mean size) in rev-vdW-DF2, 0.33 (37%) in r²SCAN+rVV10, 0.18 (21%) in optB88-vdW and 0.27 (30%) in RPBE. These are too few for a pass."], "members": [{"member": "none", "rev-vdW-DF2": -2.57, "r²SCAN+rVV10": -2.82, "optB88-vdW": -2.39, "RPBE": -2.09}, {"member": "(CH3)3CN*, 3 in the cell, or 1.7 a nm²", "note": "Its own record lists doubts.", "rev-vdW-DF2": -2.69, "r²SCAN+rVV10": -2.94, "optB88-vdW": -2.51, "RPBE": -2.13}, {"member": "(Cp)*, 4 in the cell, or 2.3 a nm² (Cp is cyclopentadienyl, C5H5)", "note": "Its own record lists doubts.", "rev-vdW-DF2": -2.63, "r²SCAN+rVV10": -2.86, "optB88-vdW": -2.48, "RPBE": -1.87}, {"member": "acac*, 4 in the cell, or 2.3 a nm² (acac is acetylacetonate, C5H7O2)", "note": "Its own record lists doubts. ", "rev-vdW-DF2": -2.47, "r²SCAN+rVV10": -2.86, "optB88-vdW": -2.11, "RPBE": -1.75}, {"member": "N(CH3)2*, 3 in the cell, or 2.7 a nm²", "note": "Its own record lists doubts.", "rev-vdW-DF2": -2.73, "r²SCAN+rVV10": -2.98, "optB88-vdW": -2.55, "RPBE": -2.17}, {"member": "(CH3)3CN*, 5 in the cell, or 2.9 a nm²", "note": "Its own record lists doubts.", "rev-vdW-DF2": -2.46, "r²SCAN+rVV10": -2.66, "optB88-vdW": -2.28, "RPBE": -1.75}, {"member": "N(CH3)2*, 5 in the cell, or 4.5 a nm²", "note": "Its own record lists doubts. ", "rev-vdW-DF2": -2.14, "r²SCAN+rVV10": -2.42, "optB88-vdW": -1.96, "RPBE": -1.31}, {"member": "Cl*, 6 in the cell, or 5.3 a nm²", "note": "Its own record lists doubts.", "rev-vdW-DF2": -2.11, "r²SCAN+rVV10": -2.27, "optB88-vdW": -1.92, "RPBE": -1.54}, {"member": "Br*, 7 in the cell, or 6.2 a nm²", "note": "Its own record lists doubts.", "rev-vdW-DF2": -2.16, "r²SCAN+rVV10": -2.39, "optB88-vdW": -1.93, "RPBE": -1.49}, {"member": "I*, 7 in the cell, or 6.2 a nm²", "note": "Its own record lists doubts.", "rev-vdW-DF2": -1.86, "r²SCAN+rVV10": -2.04, "optB88-vdW": -1.61, "RPBE": -1.11}, {"member": "F*, 8 in the cell, or 7.1 a nm²", "note": "Its own record lists doubts. ", "rev-vdW-DF2": -2.04, "r²SCAN+rVV10": -2.68, "optB88-vdW": -1.79, "RPBE": -1.16}, {"member": "O*, 9 in the cell, or 8.0 a nm²", "note": "Its own record lists doubts.", "rev-vdW-DF2": -1.81, "r²SCAN+rVV10": -1.99, "optB88-vdW": -1.57, "RPBE": -1.21}, {"member": "Cl*, 10 in the cell, or 8.9 a nm²", "note": "Its own record lists doubts.", "rev-vdW-DF2": -0.9, "r²SCAN+rVV10": -1.1, "optB88-vdW": -0.61, "RPBE": 0.0}, {"member": "F*, 12 in the cell, or 10.7 a nm²", "note": "Its own record lists doubts. ", "rev-vdW-DF2": -2.38, "r²SCAN+rVV10": -2.58, "optB88-vdW": -2.16}, {"member": "O*, 12 in the cell, or 10.7 a nm²", "note": "Its own record lists doubts. ", "r²SCAN+rVV10": -2.26, "optB88-vdW": -1.82, "RPBE": -1.48}, {"member": "B*, 26 in the cell, or 23.2 a nm²", "note": "Its own record lists doubts.", "rev-vdW-DF2": -1.89, "r²SCAN+rVV10": -1.96, "optB88-vdW": -1.79, "RPBE": -1.42}]}]}